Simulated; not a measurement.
{"property": "core-level binding energies and their shifts (XPS)", "surface": "Si(100)-(2×1), with one Cl on each dimer atom", "species": "XeF2 (xenon difluoride), after a reaction on the surface. It is split into Xe (with no bond to the surface) and 2 × F (bonded to the surface's Si). Within the adsorbate 2 Xe–F bonds opened. Within the slab 1 Si–Si bond opened.", "structure_from": "r²SCAN+rVV10 in our DFT code relaxed it, after a search with a learned potential. That search was for the whole adsorbate and met this product on the way, so other products may lie lower, and the barrier to it wasn't calculated. In that functional it lies at -6.37 eV from the clean slab and the free adsorbate.", "series": ["Core levels of the products of the adsorption of fluorinating gases on Si(100)-(2×1), with one Cl on each dimer atom, changing the gas", "Core levels of the products of the adsorption of XeF2 on the Cl-ended (100) faces of Si and Ge, changing the share of Ge", "Core levels of the products of the adsorption of XeF2 on Si(100), changing how the surface is ended"], "slab": "The slab was cut from the bulk crystal, with 7 atomic layers and an H-capped back. The lowest 2 layers and their H are held. Here its cell has 56 Si, 16 H, 8 Cl, Xe and 2 F in all, on 1.18 nm², which makes 0.85 of the added species per nm².", "definition": "A binding energy is the energy that takes one electron out of that atom's core shell, with the other electrons relaxed and the nuclei held, as in the main line of an X-ray photoelectron spectrum (XPS). It counts from the clean face's vacuum level, with the substrate's own lines held where they are on the clean face, as spectra are aligned in practice. A measured spectrum counts from the sample's Fermi level, and so lies several eV lower, so it's the distances between the lines here, the substrate's included, that compare with one. A shift is this line less the other, so that a positive one is a higher binding energy. Its initial-state part is the change in the depth of the shell's Kohn–Sham level without a hole, and its final-state part is the rest, which is negative where the hole is better screened. Satellites, multiplets and vibrations are left out.", "method": "Plane-wave PAW DFT in VASP 6.6.1, in r²SCAN, HSE06 and PBEsol, all on that one structure, with a cutoff of 450 eV, real-space projectors, Gaussian smearing of 0.05 eV, a shifted 2×2 mesh, and the Coulomb kernel cut off across the vacuum. The PAW files are Si_GW, H, Cl_GW, Xe_GW and F. Each energy is the difference of two self-consistent total energies, with and without the hole (ΔSCF). The hole is spherical and has no spin, and the rest of the core is frozen. The runs have no spin. The electron leaves the slab. Our own classical correction turns the thin slab, with a hole in every cell, into a thick solid with one hole. It treats the hole as a charge in a layered dielectric (after Komsa and Pasquarello, Phys. Rev. Lett. 110, 095505, 2013), whose permittivity is the slab's own answer to a field in r²SCAN. With a hole the bands' fillings are held, with few or no empty bands, so VASP's warnings of too few bands and of their order are expected. The energy is minimised until a step gains under 3 meV, or for at most 16 steps (twice, if those still gain over 30), in PBEsol from the ground state's orbitals, and then in each other functional from the last one's. That aims at the state which grows out of the ground state, though where the hole pulls an empty level down, electrons can drift into it. HSE06 took one point of that mesh, plus r²SCAN's change from there to the whole mesh. Charges are Bader's, from critic2, and count the hole's own. They're only a rough guide to a shift, since a hole makes its atom's basin swell, and the border between two atoms of one element moves easily. So a species' gain of Bader electrons overstates what the hole draws from the slab, most of all where its atom is bonded to the surface. A bond here is a distance within about 0.4 Å of the sum of two covalent radii.", "scale": "The calculation gives only differences, so each functional is made to match one measured line of each element, which no shift depends on: F 1s at 694.31 eV in HF gas (as given by Beach, 1985); Xe 3d5/2 at 676.7 eV in Xe gas (as given by Schippers et al., 2014); Si 2p3/2 at 107.1 eV in SiH4 gas (our estimate from the 107.3 eV that Ozaki et al., 2016 give for Si 2p, which we take for the doublet's centre).", "known_errors": "Our lab check was on bare and ended faces of Si, Ge, diamond and SiC, small organic molecules on Si and Ge, and bare III–V faces. r²SCAN missed 31 measured shifts between two lines of one element in one sample by 0.12 eV on average, or 25% of their mean size (HSE06 by 0.12 eV and PBEsol by 0.14 eV), and by 0.6 at most, and had the right sign in 24 of the 25 of 0.2 eV or more. It missed 6 distances between lines of unlike elements by 0.17 eV on average, or 0.06% (HSE06 by 0.16 eV and PBEsol by 0.24 eV), and by 0.3 at most. In a change of those from one species or surface to another it missed by 0.23 eV, or 25% of the changes' mean size. That met our own marks. It had no case like this one, with such a species on this sort of substrate, so these values' errors may be larger. On the molecules by which we chose the PAW files, r²SCAN's shifts differed on average from those of all-electron PySCF, whose whole core relaxes, by 0.03 eV for F (3%; 8 molecules; 0.01 eV in the final-state part alone), 0.04 eV for Xe (1%; 2 molecules; 0.05 eV in the final-state part alone) and 0.18 eV for Si (7%; 6 molecules; 0.11 eV in the final-state part alone). In tests on a few insulators and semiconductors, a line moved by 0.03 eV on average and 0.16 at most with the holes twice as far apart, at the same coverage (21 holes, in PBEsol); by 0.03 eV on average and 0.10 at most with a thicker slab (9 holes, in PBEsol); by 0.01 eV on average and 0.08 at most with a finer k-mesh (15 holes, in PBEsol); by 0.03 eV on average and 0.13 at most with a cutoff of 600 eV and exact projectors (9 holes, in r²SCAN). No shift of a surface species from a free molecule was checked against measurements, and such a one also has the error of the face's vacuum level. The lines are for this coverage, and include the field of the species in the other cells. In three PBEsol tests outside metals, a quarter of the coverage moved a line by 0.14 to 0.37 eV, or 14 to 27% of the species' change to the vacuum level. A line also depends on its structure: bonds 0.02 Å shorter moved one molecule's Hf 4f by 0.22 eV.", "substrate": {"about": "Its own lines are of a hole on one atom near the clean slab's middle, which is only 6 Å under its outermost atoms, moved by their initial-state shifts to the mean of that element's atoms there.", "binding_energy_eV": {"Si 2p3/2": {"r²SCAN": 104.93, "HSE06": 105.07, "PBEsol": 105.01}}, "standard_deviation_of_those_atoms'_levels_in_r²SCAN_eV": {"Si": 0.14}, "electronic_permittivity_in_the_slab's_middle_in_r²SCAN": 11.3, "change_of_the_vacuum_level_from_the_clean_face's_in_r²SCAN_eV": -0.03}, "lines": [{"line": "F 1s", "atom": "F1", "which_is": "F, bonded to Si of the surface", "atoms_like_it_with_itself": 1, "bond_lengths_ang": {"surface Si": [1.62]}, "height_over_the_clean_face's_outermost_heavy_atom_ang": -2.0, "binding_energy_eV": {"r²SCAN": 691.08, "HSE06": 691.02, "PBEsol": 690.98}, "shifts": [{"from": "free XeF2's F bonded to Xe", "eV": {"r²SCAN": -0.26, "HSE06": -0.2, "PBEsol": -0.48}, "initial-state_part_in_r²SCAN_eV": 1.24, "final-state_part_in_r²SCAN_eV": -1.5}], "in_r²SCAN": {"bader_charge_without_and_with_the_hole_e": [-0.89, -0.1], "species'_gain_of_bader_electrons_with_the_hole": 0.2, "correction_for_the_hole's_images_already_included_eV": 2.56}}, {"line": "F 1s", "atom": "F2", "which_is": "F, bonded to Si of the surface", "atoms_like_it_with_itself": 1, "bond_lengths_ang": {"surface Si": [1.62]}, "height_over_the_clean_face's_outermost_heavy_atom_ang": -1.4, "binding_energy_eV": {"r²SCAN": 691.6, "HSE06": 691.54, "PBEsol": 691.45}, "shifts": [{"from": "free XeF2's F bonded to Xe", "eV": {"r²SCAN": 0.26, "HSE06": 0.32, "PBEsol": -0.01}, "initial-state_part_in_r²SCAN_eV": 1.67, "final-state_part_in_r²SCAN_eV": -1.41}], "in_r²SCAN": {"bader_charge_without_and_with_the_hole_e": [-0.88, -0.09], "species'_gain_of_bader_electrons_with_the_hole": 0.19, "correction_for_the_hole's_images_already_included_eV": 2.57}}, {"line": "Xe 3d5/2", "atom": "Xe3", "which_is": "Xe (which has no bond to the surface)", "atoms_like_it_with_itself": 1, "height_over_the_clean_face's_outermost_heavy_atom_ang": 3.0, "binding_energy_eV": {"r²SCAN": 675.49, "HSE06": 675.49, "PBEsol": 675.45}, "shifts": [{"from": "free XeF2's Xe bonded to 2 F", "eV": {"r²SCAN": -4.13, "HSE06": -4.35, "PBEsol": -4.03}, "initial-state_part_in_r²SCAN_eV": -3.11, "final-state_part_in_r²SCAN_eV": -1.02}], "in_r²SCAN": {"bader_charge_without_and_with_the_hole_e": [0.01, 0.98], "species'_gain_of_bader_electrons_with_the_hole": 0.04, "correction_for_the_hole's_images_already_included_eV": 3.52}}, {"line": "Si 2p3/2", "atom": "Si4", "which_is": "surface Si bonded to Cl and 2 Si, and to F of the species", "atoms_like_it_with_itself": 2, "bond_lengths_ang": {"Cl": [2.03], "Si": [2.33, 2.33], "species F": [1.62]}, "height_over_the_clean_face's_outermost_heavy_atom_ang": -2.0, "binding_energy_eV": {"r²SCAN": 106.95, "HSE06": 107.09, "PBEsol": 106.81}, "shifts": [{"from": "the substrate's own line", "eV": {"r²SCAN": 2.03, "HSE06": 2.02, "PBEsol": 1.8}, "initial-state_part_in_r²SCAN_eV": 1.35, "final-state_part_in_r²SCAN_eV": 0.68}], "in_r²SCAN": {"bader_charge_without_and_with_the_hole_e": [1.43, 0.61], "correction_for_the_hole's_images_already_included_eV": 2.53}}], "agreement_of_the_functionals": {"shifts_whose_sign_they_agree_on": 3, "shifts_whose_sign_they_disagree_on": 0, "other_shifts_within_0.1_eV_of_zero_in_one_or_more": 1, "their_mean_span": "0.29 eV, or 17% of the shifts' mean size"}, "clean_face's_top_atoms'_binding_energies_in_r²SCAN_eV": ["Si bonded to Cl and 3 Si, 1.9 Å deep: 105.80", "Si bonded to 4 Si, 3.2 Å deep: 104.85"], "structure": {"about": "In Å, with z along the outward normal. The atoms with lines are numbered, and the rest of the species and the slab's nearest atoms follow.", "cell_ang": [[10.872, 0.0, 0.0], [0.0, 10.872, 0.0], [0.0, 0.0, 24.0]], "atoms": ["F1 0.00 0.00 0.00", "F2 2.88 -2.88 0.59", "Xe3 -1.57 -1.34 4.99", "Si4 3.95 -3.95 0.03", "Si 1.14 -1.14 0.14", "Cl 4.77 -4.77 1.69", "Si 2.66 -5.45 -1.20", "Si 5.45 -2.66 -1.20", "Si -1.87 1.87 0.04", "Cl 1.27 -1.25 2.18", "Cl -1.49 1.47 2.02", "Si 2.79 -0.03 -1.14", "Si 0.03 -2.79 -1.13", "Si -0.07 2.79 -1.17", "Si -2.79 0.07 -1.17", "Si -1.38 -1.38 -2.43", "Si 1.38 1.38 -2.43"]}, "run_times": ["the ground state of a slab in VASP, in PBEsol and then r²SCAN, with its answer to a field (83 atoms): 492 s on 16 vCPUs (AMD EPYC).", "the ground state of a slab in VASP, in PBEsol and then r²SCAN and then HSE06 (83 atoms): 498 s on 16 vCPUs (AMD EPYC).", "a core hole of a slab in VASP, in PBEsol and then r²SCAN, 4 runs (83 atoms): 193 to 302 s each on 16 vCPUs (AMD EPYC, Intel Xeon).", "a core hole of a slab in VASP, in PBEsol and then r²SCAN and then HSE06, 4 runs (83 atoms): 356 to 604 s each on 16 vCPUs (AMD EPYC, Intel Xeon)."]}